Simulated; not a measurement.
{"formula": "YCu3Rh4O12", "space_group": "Im-3", "property": "refractive index and optical absorption", "method": {"name": "r²SCAN by independent particles, moved to HSE06's gap, without excitons, local fields, phonons or spin–orbit coupling", "program": "dft"}, "notes": ["Optical spectrum by independent particles, in the DFT code with r²SCAN, without excitons, local fields, phonons or spin–orbit coupling. Every transition is moved up by 1.07 eV, which makes the least direct gap 1.22 eV, as in HSE06. That is also its band gap.", "The remaining notes are on the crystal's structure and ground state.", "r²SCAN binds monovalent Cu in oxides too weakly against divalent Cu and the metal, by about 0.1 eV for each Cu atom in our test against measurement. So it makes Cu₂O unstable against CuO and Cu, though the real one is stable.", "r²SCAN puts Cu's and Ag's filled d levels too high, so such a compound's gap is typically 0.8 to 1.5 eV too narrow, and can close."], "caution": "Some of these results are doubtful; see the notes after them.", "structure": {"cell": {"a": 7.404}, "sites": [["Y", "2a", 0, 0, 0], ["Cu", "6b", 0, 0.5, 0.5], ["Rh", "8c", 0.25, 0.25, 0.25], ["O", "24g", 0, 0.1631, 0.3049]], "relaxed_in": "r²SCAN", "starting_structure": "a calculated one from the Alexandria database"}, "values": {"refractive_index_at_589_nm": null, "onset_of_direct_absorption_at_1_per_μm_eV": null}, "ground_state": {"method": "r²SCAN", "program": "dft", "energy_above_hull_meV_per_atom": 26, "magnetic_order": "none"}, "notes_on_the_results": {"notes": ["The unshifted direct gap is under 0.15 eV. The dipoles grow as one over that gap, and a shift doesn't shrink them, so the absorption near the edge can be far too high. So none of the figures in these notes is given as a value.", "The transition across r²SCAN's least direct gap, at H, is weak: its Kane energy 2|p|²/m is 0.05 eV, as a mean over polarisations. Both ends of the gap are degenerate there, and the Kane energy is for one state at one end, summed over those at the other. If their numbers differ, that one state is at the end with fewer. The first one at that point whose mean Kane energy is 1 eV or more lies 1.59 eV higher. But absorption is strong just above that gap, from transitions at other k-points, so this one doesn't describe the edge, which is given no Kane energy.", "Averaged over polarisations, absorption reaches 1 per μm (10⁴ cm⁻¹) at 1.22 eV, which is at the band gap of 1.22 eV, and 10 per μm at 1.25 eV. At 589 nm (2.10 eV) it is 46 per μm.", "Up to 8 eV, the mean ε₂, smoothed by 0.1 eV, has 5 peaks, of which the lowest in energy and the most prominent are 41 at 1.6 eV, 12 at 2.7 eV, 9.0 at 3.4 eV and 8.9 at 4.2 eV.", "With the ions held, the mean permittivity is 16.82 in the static limit, for a long-wave index of 4.10. At 589 nm the refractive index is 2.00. That photon's energy lies above the direct gap, so the index there is the real part of a complex one, and can change fast with the wavelength. The index rises by 1.6591 from 656 to 486 nm, for an Abbe number of 0.6, which doesn't count, since the crystal absorbs at or near those wavelengths.", "Sunlight (AM1.5G) offers 38.9 mA/cm² above the band gap of 1.22 eV, of which a film 500 nm thick on a mirror, with no reflection at its front, absorbs 38.8. With only the radiative loss of a perfect absorber with that gap, the film's efficiency would be 33.2%.", "The shift exceeds the gap that it corrects, so the strength of the absorption near the edge is uncertain."], "on_the_method": {"known_error": "Our tests don't cover a spectrum that fails its checks."}}, "run_times": {"this_property": ["HSE06 single point with band energies (20 atoms, 5×5×5 k-mesh, bands at 3 k-points): 27 s on 16 vCPUs (AMD EPYC).", "r²SCAN single point with independent-particle optics (20 atoms, 7×7×7 k-mesh, 179 bands, k·p interpolation between the k-points): 1.9 min on 4 vCPUs (Intel Xeon).", "r²SCAN single point with independent-particle optics (20 atoms, 7×7×7 k-mesh, 1 k-point for the optics, 48 empty bands): 39 s on 4 vCPUs (Intel Xeon).", "Together these used 18 vCPU-minutes."]}}